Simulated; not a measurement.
{"formula": "SrGe2", "space_group": "P-3m1", "property": "relaxed structure and ground state", "method": {"name": "vdW-DF3-opt2", "program": "VASP 6.6.1", "in_general": "The crystal is relaxed with density functional theory in VASP, a plane-wave PAW code, using vdW-DF3-opt2, a nonlocal van der Waals functional, with spin. DFT starts from a learned potential's guess (PET-MAD or PET-OMat) where that lies near the starting structure, and from the starting structure too where the guess goes far. A few collinear magnetic orders are tried wherever a moment survives, and the relaxation keeps the starting symmetry unless such an order lowers it. All this is at 0 K, for perfectly ordered crystals, without zero-point energy, spin–orbit coupling or a Hubbard U. VASP gives the energies, forces and stresses, and our own optimiser moves the atoms and the cell, with the stress corrected for the finite cutoff."}, "structure": {"cell": {"a": 4.138, "c": 5.096}, "sites": [["Sr", "1a", 0, 0, 0], ["Ge", "2d", "1/3", "2/3", 0.4012]], "relaxed_in": "vdW-DF3-opt2", "starting_structure": "a measured one from the Crystallography Open Database", "before_relaxation": {"space_group": "P-3m1", "cell": {"a": 4.104, "c": 5.165}, "sites": [["Sr", "1a", 0, 0, 0], ["Ge", "2d", "1/3", "2/3", 0.406]]}}, "values": {"volume_Å3_per_atom": 25.19, "density_g_per_cm3": 5.12, "formation_energy_eV_per_atom": -0.563, "band_gap_eV": 0.0, "magnetic_order": "none"}, "measured": ["Measured at an unlisted temperature: a = 4.104 Å and c = 5.165 Å (Zeitschrift für Naturforschung B 34, 524, 1979; COD 7221212). That crystal was made under high pressure. The relaxed volume is 0.3% larger. In the measured cell, the relaxed fractional coordinates put every atom within 0.03 Å of its measured place."], "notes_on_the_results": {"notes": ["Relaxed SrGe₂: space group P-3m1, 3 atoms in the primitive cell, 25.19 Å³ per atom, 5.12 g/cm³", "Neighbours: Sr has 6 Ge at 3.14 Å [octahedron, angles 82 to 98°]. Ge has 3 Ge at 2.59 Å and 3 Sr at 3.14 Å.", "Formation energy: −0.563 eV per atom, from fcc Sr (space group Fm-3m) and Ge (space group Fd-3m).", "Magnetism: no moments survive from a start with parallel spins.", "Band gap (vdW-DF3-opt2): none, as the valence and conduction bands overlap, by at least 0.31 eV. The density of states at the Fermi level, averaged over about 0.1 eV, is 0.12 per eV per atom."]}, "run_times": {"this_calculation": ["VASP, vdW-DF3-opt2 single point (3 atoms, 72 k-points, spin-polarised, light settings): 2.1 min on 16 vCPUs (AMD EPYC).", "The learned potential PET-OMat, finite-difference Hessian to precondition DFT's relaxation, 3 runs (3 atoms): 9 to 10 s each on 4 vCPUs, summing to 28 s.", "VASP, vdW-DF3-opt2 relaxation, 3 runs (3 atoms, 4 steps): from 66 s (144 k-points) to 4.4 min (1,764 k-points) on 16 vCPUs, summing to 6.8 min.", "VASP, vdW-DF3-opt2 single point with band energies (3 atoms, 800 k-points, bands at 841 k-points): 2.4 min on 16 vCPUs (Intel Xeon).", "Together these used 3.1 vCPU-hours."]}}